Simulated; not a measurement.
{"formula": "CaB4O6F2", "space_group": "P-1", "property": "lattice thermal conductivity", "of": {"temperature_K": 300}, "method": {"name": "the phonons' Boltzmann equation with three-phonon, four-phonon and isotope scattering, and wave-like tunnelling between branches, on forces from r²SCAN", "program": "The DFT code, and phono3py 4.13, with our own scripts for the force constants, the four-phonon rates and the isotopes' scattering", "known_error": "In our test of r²SCAN near 300 K on 44 crystals that are bonded in three dimensions, it lay typically 13% above single crystals' measured values and 50% above polycrystals', and one in ten was off by a factor of 2. Our first tests had four-phonon rates from the quartic constants alone. With this record's method, on r²SCAN's or r²SCAN+rVV10's forces from the DFT code, 68 crystals' conductivities near 300 K lay a median of 12% above their measured values, and missed them by a factor of 1.3 on average. Most of those have no molecular ion."}, "notes": ["The crystal is taken as perfectly ordered, and any mixing of its elements on one kind of site, as in a solid solution, would usually lower the conductivity, and greatly if their masses differ widely.", "The conductivity is a mean over directions, for the perfect lattice as it is at 0 K, whether or not that survives to this temperature.", "The force constants were fitted to the forces in 142 randomly displaced supercells, with Born charges found by perturbation theory with r²SCAN.", "The strongest bonds set the cubic forces' share, which says little of a loosely held atom.", "The carriers' medians are weighted by the heat that each mode carries, and that of the free path needn't be the product of the other two. These medians follow whichever modes still carry the heat, so more scattering can raise them.", "The carriers' speed along a direction is only its part that way, and the figures that name no direction are of the mean.", "Branches are counted from the lowest at each wavevector.", "The phonons' mesh has 245 wavevectors, and a listed mode's share of the heat is that of all its equivalent wavevectors together. The modes nearest Γ also stand for the longer waves that the mesh misses, so their shares, and those of the lowest frequencies, depend on the mesh.", "Tunnelling between branches is in the conductivity, and is left out of the shares of the heat and of the medians.", "An element's sites are numbered in the order in which the structure lists them.", "Wavevectors q are in the reciprocal axes of the conventional cell.", "The remaining notes are on the crystal's structure and ground state.", "The gap in r²SCAN is typically 20 to 30% too narrow, by our tests."], "values": {"conductivity_W_per_m_K": 2.4, "conductivity_by_axis_W_per_m_K": {"a": 3.0, "b": 3.3, "c": 1.4}, "principal_conductivities_W_per_m_K": [1.2, 2.8, 3.3], "isotopically_pure_conductivity_W_per_m_K": 2.5, "conductivity_in_100_nm_grains_W_per_m_K": 2.2, "conductivity_by_axis_within_one_100_nm_grain_W_per_m_K": {"a": 2.7, "b": 3.0, "c": 1.2}, "frequency_below_which_heat_is_carried_in_100_nm_grains_cm-1": {"50%": 113, "90%": 597}, "percent_of_heat_by_the_lowest_three_branches_in_100_nm_grains": 32, "lattice_thermal_diffusivity_mm2_per_s": 1.2, "isochoric_heat_capacity_MJ_per_m3_K": 1.96, "heat_carriers": {"median_free_path_nm": 3.5, "median_speed_km_per_s": 2.5, "median_lifetime_ps": 1.6, "percent_of_heat_capacity_that_carries_half_the_heat": 4.3}, "heat_carriers_along_the_best_direction": {"median_speed_km_per_s": 2.3, "median_lifetime_ps": 1.5, "percent_of_heat_capacity_that_carries_half_the_heat": 2.2}, "heat_carriers_along_the_worst_direction": {"median_speed_km_per_s": 1.6, "median_lifetime_ps": 2.9, "percent_of_heat_capacity_that_carries_half_the_heat": 0.6}, "frequency_below_which_heat_is_carried_cm-1": {"50%": 93, "90%": 587}, "percent_of_heat_by_frequency_cm-1": {"0 to 100": 52, "100 to 200": 16, "200 to 300": 11, "300 to 400": 4, "400 to 500": 3, "500 to 600": 5, "600 to 700": 3, "700 to 800": 2, "over 800": 4}, "percent_of_heat_by_branch": {"1": 15, "2": 17, "3": 6, "4": 6, "5": 4, "6": 3, "7 to 78": 49}, "modes_that_carry_the_most_heat": [{"branch": 1, "at": "q = (0, 1/7, 0)", "equivalent_wavevectors": 2, "frequency_cm-1": 18, "speed_km_per_s": 2.6, "lifetime_ps": 31, "percent_of_heat": 2.0}, {"branch": 2, "at": "q = (0, 0, 1/5)", "equivalent_wavevectors": 2, "frequency_cm-1": 16, "speed_km_per_s": 2.1, "lifetime_ps": 44, "percent_of_heat": 1.8}, {"branch": 1, "at": "q = (1/7, 0, 0)", "equivalent_wavevectors": 2, "frequency_cm-1": 19, "speed_km_per_s": 2.5, "lifetime_ps": 29, "percent_of_heat": 1.8}, {"branch": 2, "at": "q = (1/7, −1/7, 0)", "equivalent_wavevectors": 2, "frequency_cm-1": 45, "speed_km_per_s": 4.7, "lifetime_ps": 8.2, "percent_of_heat": 1.8}, {"branch": 1, "at": "q = (1/7, −1/7, 0)", "equivalent_wavevectors": 2, "frequency_cm-1": 19, "speed_km_per_s": 2.2, "lifetime_ps": 35, "percent_of_heat": 1.7}, {"branch": 2, "at": "q = (1/7, 0, −1/5)", "equivalent_wavevectors": 2, "frequency_cm-1": 45, "speed_km_per_s": 4.8, "lifetime_ps": 7.4, "percent_of_heat": 1.6}, {"branch": 2, "at": "q = (1/7, 0, 0)", "equivalent_wavevectors": 2, "frequency_cm-1": 45, "speed_km_per_s": 5.0, "lifetime_ps": 6.6, "percent_of_heat": 1.6}, {"branch": 1, "at": "q = (0, 0, 1/5)", "equivalent_wavevectors": 2, "frequency_cm-1": 13, "speed_km_per_s": 1.9, "lifetime_ps": 44, "percent_of_heat": 1.6}], "heat_capacity_weighted_anharmonic_linewidth_percent_of_frequency": 2.5, "cubic_forces_at_classical_thermal_displacements_percent_of_harmonic": 12, "four_phonon_percent_of_heat_carrying_phonons_scattering": 11, "tunnelling_percent_of_conductivity": 16}, "structure": {"cell": {"a": 6.465, "b": 6.485, "c": 8.766, "alpha": 98.56, "beta": 98.55, "gamma": 119.53}, "sites": [["Ca", "2i", 0.1298, 0.3847, 0.2566], ["B", "2i", 0.0101, 0.2506, 0.8174], ["B", "2i", 0.2738, 0.1205, 0.7223], ["B", "2i", 0.3367, 0.5108, 0.693], ["B", "2i", 0.4488, 0.0407, 0.2638], ["O", "2i", 0.0532, 0.0578, 0.7538], ["O", "2i", 0.1633, 0.4803, 0.7841], ["O", "2i", 0.2439, 0.8158, 0.2371], ["O", "2i", 0.3231, 0.9363, 0.7118], ["O", "2i", 0.4278, 0.3442, 0.7022], ["O", "2i", 0.4425, 0.2471, 0.266], ["F", "2i", 0.0607, 0.2832, 0.9904], ["F", "2i", 0.2138, 0.4548, 0.5237]], "relaxed_in": "r²SCAN", "starting_structure": "a calculated one from the Open Quantum Materials Database"}, "ground_state": {"method": "r²SCAN", "program": "dft", "energy_above_hull_meV_per_atom": 1, "magnetic_order": "none"}, "notes_on_the_results": {"notes": ["The isotopes' scattering is by Tamura's formula, with each atom's density of modes from our own sum over 12,820 wavevectors, in place of phono3py's widths.", "The four-phonon rates are our own sum of the golden rule. Beside the quartic constants, their amplitude has the cubic ones in second order, which cancel much of the quartic term where stiff bonds swing.", "Resonances, which the three-phonon rates already count, are subtracted from the four-phonon ones, and a rate that then falls below zero is set to zero.", "The direction of the lowest principal value lies 5° from the normal to a and b.", "The mean conductivity may not be converged, since in the relaxation-time approximation it changes by 13% between a coarser mesh of phonons and this one.", "The conductivity would be 11% higher without four-phonon scattering, and unchanged in the relaxation-time approximation.", "Our own correction for the longest sound waves, which phono3py's mesh samples poorly, gives 9% of the conductivity.", "The grains' walls are taken to scatter every phonon. The conductivity in grains includes 0.38 W/(m K) of tunnelling, which was calculated again with the walls' scattering added to the modes' widths. The values by axis within one grain include tunnelling.", "Tunnelling isn't calculated again for the mean values without four-phonon scattering and with one isotope of each element, but is held at 0.38 W/(m K).", "By the fitted force constants, the lowest optical mode at Γ is 43 cm⁻¹, with 58% of its kinetic energy on O (13% on O2 and 11% on O3), 21% on B and 19% on Ca; and the lowest mode of the waves that double the cell, at q = (0, 0, 1/2), is 29 cm⁻¹, moving the atoms mostly along b, with 47% of its kinetic energy on O, 20% on B, 20% on Ca and 14% on F (10% on F1). Under 40 cm⁻¹ the fit can be off by tens of cm⁻¹, and can hide a weak instability. A mode can be low because its atoms are heavy, so these shares needn't show which atom is held most loosely.", "A separate calculation of its harmonic spectrum, by frozen waves, found no imaginary mode at its own wavevectors."]}, "run_times": {"this_property": ["Drawing of randomly displaced supercells: 6 s on 4 vCPUs (Intel Xeon).", "r²SCAN single point, 146 runs: from 5 s (78 atoms, 4 k-points) to 18 s (130 atoms, 4 k-points) on 16 vCPUs (AMD EPYC), summing to 24 min.", "r²SCAN DFPT permittivity and Born charges with their ground state (26 atoms, 48 k-points, further k-points of its own for the field's response): 17 s on 16 vCPUs (AMD EPYC).", "phono3py and our own script, phonon Boltzmann transport with three-phonon scattering and randomly sampled four-phonon processes, after a fit of force constants to given forces (26 atoms, 245 three-phonon q-points): 36 min on 16 vCPUs (AMD EPYC).", "Together these used 16 vCPU-hours."]}}